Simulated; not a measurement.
{"formula": "SnGe2F6", "space_group": "C2/c", "property": "Seebeck coefficient against doping and temperature", "of": {"carriers": "holes"}, "method": {"name": "Boltzmann equation at a constant relaxation time, on HSE06's bands with spin–orbit coupling, as our own script fitted them to its levels and r²SCAN's", "program": "The DFT code and BoltzTraP2 26.3.1", "known_error": "In our only tests with gaps over 1 eV in r²SCAN, on three oxides and TiCoSb, whose gaps reach 2.2 eV, it fell short of all 14 measured coefficients, typically by a third."}, "notes": ["BoltzTraP2 interpolated the bands from 275 k-points that symmetry leaves distinct, and misses further points near the edges by about 1 meV.", "Each mass is that of one parabolic band with as many holes and the same conductivity or Seebeck coefficient.", "The values without an axis are for grains of all orientations side by side. In so low a symmetry the axes are the conductivity's principal ones, which are found anew at each doping and temperature.", "While one sign of carrier conducts, the coefficient depends on how the relaxation time changes with energy, and not on its length. The second set of values has scattering in proportion to the density of states, which in doped crystals missed measurements by more, nearly always falling short, and sometimes had the wrong sign.", "The highest power factor is sought among the dopings of 10¹⁷ to 10²¹ per cm³ that give the coefficient the carriers' own sign, and leave the Fermi level within 0.5 eV of the gap.", "Doping only moves the Fermi level in the static crystal's bands, which is crude at 10²¹ per cm³. Phonon drag and polarons are left out, and whether the crystal can be so doped or so heated isn't calculated.", "The remaining notes are on the crystal's structure and ground state.", "The gap of a halide in r²SCAN+rVV10 is typically 25 to 35% too narrow, by our tests."], "caution": "The crystal's structure or ground state is in some doubt; see the notes after the results.", "structure": {"cell": {"a": 10.652, "b": 9.67, "c": 7.577, "beta": 132.75}, "sites": [["Sn", "4e", 0, 0.1089, 0.25], ["Ge", "8f", 0.1555, 0.3749, 0.0901], ["F", "8f", 0.1058, 0.0701, 0.7139], ["F", "8f", 0.2062, 0.4032, 0.3788], ["F", "8f", 0.2293, 0.1965, 0.183]], "relaxed_in": "r²SCAN+rVV10", "starting_structure": "a calculated one from the Alexandria database"}, "values": {"net_doping_per_cm3": [1e+18, 1e+19, 1e+20, 1e+21], "seebeck_coefficient_microvolt_per_K": {"300 K": [657, 459, 264, 88], "600 K": [726, 527, 330, 135], "900 K": [756, 558, 359, 160]}, "seebeck_coefficient_with_scattering_by_density_of_states_microvolt_per_K": {"300 K": [613, 415, 226, 75], "600 K": [698, 500, 303, 114], "900 K": [733, 534, 336, 139]}, "seebeck_coefficient_by_axis_microvolt_per_K": {"best conducting": {"300 K": [662, 464, 268, 91], "600 K": [730, 531, 333, 138], "900 K": [758, 560, 361, 161]}, "second": {"300 K": [656, 458, 262, 84], "600 K": [722, 524, 326, 131], "900 K": [754, 555, 357, 159]}, "third": {"300 K": [615, 417, 222, 64], "600 K": [694, 496, 300, 118], "900 K": [737, 539, 342, 151]}}, "conductivity_over_relaxation_time_1e18_per_ohm_m_s": {"300 K": [0.014, 0.14, 1.4, 13], "600 K": [0.013, 0.13, 1.2, 11], "900 K": [0.011, 0.11, 1.1, 9.8]}, "conductivity_over_relaxation_time_by_axis_1e18_per_ohm_m_s": {"best conducting": {"300 K": [0.028, 0.28, 2.8, 26], "600 K": [0.026, 0.26, 2.5, 24], "900 K": [0.022, 0.22, 2.2, 21]}, "second": {"300 K": [0.012, 0.12, 1.2, 10], "600 K": [0.01, 0.1, 1.0, 9.2], "900 K": [0.0088, 0.088, 0.87, 7.8]}, "third": {"300 K": [0.0027, 0.027, 0.25, 1.5], "600 K": [0.0018, 0.018, 0.17, 1.3], "900 K": [0.0014, 0.014, 0.13, 1.1]}}, "fermi_level_below_the_valence_band_top_eV": {"300 K": [-0.13, -0.07, -0.01, 0.09], "600 K": [-0.32, -0.2, -0.08, 0.07], "900 K": [-0.53, -0.35, -0.17, 0.04]}, "conductivity_mass_in_electron_masses": {"300 K": [2.0, 2.0, 2.0, 2.2], "600 K": [2.2, 2.2, 2.3, 2.5], "900 K": [2.6, 2.6, 2.6, 2.9]}, "seebeck_mass_in_electron_masses": {"300 K": [3.6, 3.6, 3.5, 3.1], "600 K": [3.0, 3.0, 3.0, 2.6], "900 K": [2.5, 2.5, 2.5, 2.2]}, "highest_power_factor_over_relaxation_time_1e10_W_per_m_K2_s": {"300 K": 13, "600 K": 22, "900 K": 26}, "doping_at_that_power_factor_per_cm3": {"300 K": 4e+20, "600 K": 6e+20, "900 K": 7e+20}, "seebeck_coefficient_at_that_power_factor_microvolt_per_K": {"300 K": 160, "600 K": 176, "900 K": 187}, "gap_of_these_bands_eV": 4.58}, "ground_state": {"method": "r²SCAN+rVV10", "program": "dft", "energy_above_hull_meV_per_atom": 81, "magnetic_order": "none"}, "notes_on_the_results": {"notes": ["The bands are r²SCAN's, corrected by a fit to HSE06's own levels at 38 k-points. Near the edges the fit misses a point that is left out of it by about 2 meV, on average.", "The bands have a gap of 4.58 eV, against a gap of 3.89 eV in r²SCAN with spin–orbit coupling.", "Within 0.3 eV of their top, the valence bands have maxima at a point near k = (0.4, 0, 0.1) (2 valleys). Here k is in the reciprocal axes of the conventional cell. Valleys with a barrier of under 15 meV between them count as one.", "The remaining notes are on the crystal's structure and ground state.", "Started from a learned potential's guess instead, DFT relaxes the crystal into another form, with space group C2/c and 17.38 Å³ per atom, which is 10 meV per atom lower, and which the energy above the hull doesn't count."]}, "run_times": {"this_property": ["r²SCAN single point (18 atoms, 32 k-points): 13 s on 4 vCPUs (AMD EPYC).", "r²SCAN single point (18 atoms, 144 k-points): 8 s on 16 vCPUs (AMD EPYC).", "r²SCAN single point with band energies (18 atoms, 32 k-points, bands at 77 k-points): 12 s on 16 vCPUs (AMD EPYC).", "r²SCAN single point with band energies, 2 runs (18 atoms, 32 k-points): 17 s (bands at 25 k-points) and 17 s (bands at 20 k-points) on 4 vCPUs (AMD EPYC).", "r²SCAN+SOC single point with band energies, 7 runs (18 atoms, 32 k-points): from 14 s (bands at 10 k-points) to 74 s (bands at 70 k-points) on 16 vCPUs, summing to 5.6 min.", "Gaussian-process model of a hybrid's correction to the bands, 3 runs: 1 to 2 s each on 4 vCPUs (AMD EPYC), summing to 4 s.", "HSE06+SOC single point with band energies, 3 runs (18 atoms, 16 k-points, light settings): from 2.0 min (bands at 12 k-points) to 2.3 min (bands at 9 k-points) on 32 vCPUs (Intel Xeon), summing to 6.7 min.", "BoltzTraP2, band interpolation and Boltzmann transport (18 atoms, 10 bands, 275 irreducible k-points): 6 s on 4 vCPUs (AMD EPYC).", "BoltzTraP2, band interpolation and search for valleys (18 atoms, 10 bands, 275 irreducible k-points): 4 s on 4 vCPUs (AMD EPYC).", "Together these used 5.2 vCPU-hours."]}}